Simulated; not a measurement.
{"formula": "Au6Zn2Al", "space_group": "C2/m", "property": "electric field gradients and quadrupole couplings", "method": {"name": "r²SCAN", "program": "dft", "known_error": "These runs use's own PAW data, which differ from the ground state's."}, "notes": ["The gradients are for atoms at rest. Vzz is the tensor's principal value of largest size. A coupling is the size of eQVzz/h, for the isotope's tabulated quadrupole moment Q (Stone, IAEA, INDC(NDS)-0833, 2021). A site's number counts its element's sites in the structure's order.", "Spin–orbit coupling is left out, which can move the gradients at and beside Au. In our tests it moved some heavy elements' by next to nothing, and Bi's in Bi₂Se₃ by over half."], "caution": "Some of these results are doubtful; see the notes after them.", "structure": {"cell": {"a": 9.426, "b": 4.155, "c": 9.488, "beta": 127.25}, "sites": [["Au", "4i", 0.1878, 0, 0.876], ["Au", "4i", 0.324, 0, 0.3408], ["Au", "4i", 0.4361, 0, 0.7844], ["Zn", "4i", 0.1127, 0, 0.4502], ["Al", "2a", 0, 0, 0]], "relaxed_in": "r²SCAN", "starting_structure": "a calculated one from the Alexandria database"}, "values": {"sites": {"Au1": {"Vzz_1e21_V_per_m2": -6.5, "asymmetry": 0.31, "Vzz_axis": "along b", "isotope": "197Au", "quadrupole_coupling_size_MHz": 85.9, "highest_NQR_line_MHz": 43.6}, "Au2": {"Vzz_1e21_V_per_m2": 7.71, "asymmetry": 0.1, "Vzz_axis": "at 55° to its shortest bond (to Zn)", "isotope": "197Au", "quadrupole_coupling_size_MHz": 102, "highest_NQR_line_MHz": 51.0}, "Au3": {"Vzz_1e21_V_per_m2": 17.1, "asymmetry": 0.44, "Vzz_axis": "at 50° to its shortest bond (to Al)", "isotope": "197Au", "quadrupole_coupling_size_MHz": 226, "highest_NQR_line_MHz": 117}, "Zn": {"Vzz_1e21_V_per_m2": 2.25, "asymmetry": 0.9, "isotope": "67Zn", "quadrupole_coupling_size_MHz": 6.64, "highest_NQR_line_MHz": 1.79}, "Al": {"Vzz_1e21_V_per_m2": -1.28, "asymmetry": 0.45, "isotope": "27Al", "quadrupole_coupling_size_MHz": 4.53, "highest_NQR_line_MHz": 1.31}}}, "ground_state": {"method": "r²SCAN", "program": "dft", "energy_above_hull_meV_per_atom": 22, "magnetic_order": "none"}, "notes_on_the_results": {"notes": ["By Löwdin's projections in the DFT code, Au1's d orbitals hold 9.72 electrons, and dxy + dx²−y² − (dxz + dyz)/2 − dz² is −0.02, with z along the axis of Vzz; Au2's d orbitals hold 9.74 electrons, and dxy + dx²−y² − (dxz + dyz)/2 − dz² is −0.01, with z along the axis of Vzz; Au3's d orbitals hold 9.73 electrons, and dxy + dx²−y² − (dxz + dyz)/2 − dz² is −0.02, with z along the axis of Vzz. These counts move charge from anions to cations, so they compare only between sites with like neighbours, and to about 0.03 electron. A positive imbalance makes Vzz more positive, but uneven p orbitals, which aren't counted, often outweigh it.", "The gradient at Au1, Au2 and Au3 is less sure than the known error says. Those of linear gold(I) were 11 to 38% too small, and those of square-planar gold(III) up to 1.9 mm/s off, most of all where the measured one is near zero.", "At Zn and Al, a coarser mesh of k-points may change the gradient by up to a quarter, or by 0.04 × 10²¹ V/m² where it is small.", "Where the asymmetry is near 1, Vzz's sign and axis say little.", "The remaining notes are on the crystal's structure and ground state.", "The crystal's relaxation moved far from the starting structure."]}, "run_times": {"this_property": ["r²SCAN single point with electric field gradients (9 atoms, 2,880 k-points): 66 s on 16 vCPUs (Intel Xeon).", "r²SCAN single point with electric field gradients on a coarser k-mesh as a check (9 atoms, 1,344 k-points): 75 s on 4 vCPUs (Intel Xeon).", "r²SCAN single point (9 atoms, 576 k-points): 17 s on 16 vCPUs (AMD EPYC).", "Together these used 27 vCPU-minutes."]}}